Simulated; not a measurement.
{"formula": "NaPu(HF2)2F2", "space_group": "P2_1/c", "property": "effective masses", "method": {"name": "r²SCAN without spin–orbit coupling or phonons, as the bare bands' conductivity masses, averaged over each edge's carriers at 300 K", "program": "The DFT code and BoltzTraP2 26.3.1"}, "notes": ["A carrier's mass is the harmonic mean over directions.", "The distance to the next band is the least at one k-point, among the states within 0.1 eV of the edge.", "The moments are held in their order, which a real crystal may have lost at 300 K. Another order, even of nearly the same energy, can halve or double a heavy mass.", "Values are capped at 50 mₑ. A heavier mass is only rough, and the interpolation's noise can make it far too light.", "In reality an actinide's 5f bands are much changed by spin–orbit coupling and by correlation, which are left out, so the figures for any edge that is made of them are only a rough guide.", "The remaining notes are on the crystal's structure and ground state.", "A partly filled 5f shell has several states in r²SCAN, and a calculation can end in one that is up to 0.1 eV per atom above the lowest, with another gap and another ranking of the magnetic orders.", "r²SCAN puts the filled 5f levels of plutonium too high and the empty ones too low, so the real gap may be much wider than r²SCAN's, as it was by 1.5 to 2 eV in our tests of three dioxides.", "With spin–orbit coupling a gap in r²SCAN is usually too narrow, so it needn't be nearer the real one than the gap without.", "r²SCAN can choose the wrong magnetic order, or give one to a crystal that really has none."], "caution": "Some of these results are doubtful; see the notes after them.", "values": {"electron_mass_mₑ": "over 50", "electron_masses_by_direction_mₑ": {"along c": "over 50", "along b": "over 50", "normal to the bc plane": "over 50"}, "electron_density_of_states_mass_mₑ": 35, "effective_density_of_conduction_states_at_300_K_per_cm3": 5.2e+21, "distance_to_the_next_conduction_band_of_its_spin_eV": 0.0, "hole_mass_mₑ": "over 50", "hole_masses_by_direction_mₑ": {"along b": "over 50", "normal to the ab plane": "over 50", "along a": "over 50"}, "hole_density_of_states_mass_mₑ": 42, "effective_density_of_valence_states_at_300_K_per_cm3": 6.9e+21, "distance_to_the_next_valence_band_of_its_spin_eV": 0.0}, "structure": {"cell": {"a": 3.978, "b": 6.844, "c": 9.886, "beta": 107.91}, "sites": [["Na", "2a", 0, 0, 0], ["Pu", "2d", 0.5, 0, 0.5], ["H", "4e", 0.4749, 0.0984, 0.816], ["F", "4e", 0.0248, 0.1742, 0.5533], ["F", "4e", 0.3792, 0.5154, 0.7503], ["F", "4e", 0.3779, 0.1652, 0.9002]], "relaxed_in": "r²SCAN", "starting_structure": "a calculated one from the Alexandria database"}, "ground_state": {"method": "r²SCAN", "program": "dft", "energy_above_hull_meV_per_atom": 70, "magnetic_order": "antiferromagnetic"}, "notes_on_the_results": {"notes": ["Electrons: 410 mₑ along c, 580 along b and 31000 normal to the bc plane, with a harmonic mean of 710. Their density-of-states mass, with all bands and valleys, is 35.2 mₑ. At the edge's own wavevector, the next band of its spin lies 0.02 eV higher. Among the states within 0.1 eV of the edge, that vertical distance falls to zero.", "Holes: 920 mₑ along b, 64000 normal to the ab plane and 81000 along a, with a harmonic mean of 2700. Their density-of-states mass, with all bands and valleys, is 42.1 mₑ. Two bands of one spin meet at the edge, to within 5 meV.", "The gap of these bands, 1.11 eV, is well under HSE06's, 3.83, so their edges may be other states than the real ones, or have other shapes.", "The magnetic cell is twice as large as the crystal's primitive cell. That folds the bands, so the next band can be the same one, brought from another wavevector.", "The remaining notes are on the crystal's structure and ground state.", "The ground state's moments on plutonium are the spins alone, without the orbital moments that spin–orbit coupling brings. The real moments on plutonium, and their order, may be quite different, or they may vanish.", "The ground state's band edges weren't searched for again with spin–orbit coupling, so its gap with that may be too wide."], "on_the_method": {"known_error": "We have no test on magnets or on bands as narrow as its electrons' and holes', whose masses depend strongly on the functional, and whose real carriers often hop as small polarons."}}, "run_times": {"this_property": ["r²SCAN single point with band energies, 5 runs (40 atoms, 72 k-points, spin-polarised): from 95 s (bands at 1 k-point) to 6.5 min (bands at 320 k-points) on 16 vCPUs (Intel Xeon), summing to 16 min.", "BoltzTraP2, band interpolation and Boltzmann transport (40 atoms, 20 bands, 35 irreducible k-points): 4 s on 4 vCPUs (Intel Xeon).", "Together these used 4.2 vCPU-hours."]}}